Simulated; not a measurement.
{"formula": "TiF", "space_group": "R-3m", "property": "magnetic moments under pressure", "method": {"name": "r²SCAN+U+rVV10 (U = 1.4 eV on Ti), from cells of slightly less and more volume with the shape and atoms relaxed, at 0 K", "program": "dft", "known_error": "In our tests of r²SCAN on three strongly magnetic metals, the net moment's fall with pressure was within 12% of the measured one in two of them, but three times too small in YFe₂, and in 29 crystals whose d ln m/d ln V was 1 or more, another meta-GGA found no magnetic order in half, and typically differed by a factor of two in the rest."}, "notes": ["Its molecules, chains or layers are only weakly bound to one another, so the modulus, and any slope per GPa, is rough.", "The remaining notes are on the crystal's structure and ground state.", "r²SCAN+U+rVV10 can choose the wrong magnetic order, or give one to a crystal that really has none.", "A U can give moments to a compound with one d electron that really has none, as it does the metal SrVO₃, and VO₂, whose ions really pair."], "caution": "Some of these results are doubtful; see the notes after them.", "structure": {"cell": {"a": 2.978, "c": 20.942}, "sites": [["Ti", "6c", 0, 0, 0.2207], ["F", "6c", 0, 0, 0.3878]], "relaxed_in": "r²SCAN+U+rVV10 (U = 1.4 eV on Ti)", "starting_structure": "a calculated one from the Alexandria database"}, "values": {"log_moment_slope_with_log_volume": 1.22, "hydrostatic_bulk_modulus_GPa": 50.3}, "ground_state": {"method": "r²SCAN+U+rVV10", "program": "dft", "energy_above_hull_meV_per_atom": 289, "magnetic_order": "antiferromagnetic"}, "notes_on_the_results": {"notes": ["Those differ slightly, which adds to the error of any difference between the runs, and can by itself fail a check.", "With 2% less and more volume (steps of 0.02 in ln V), and the shape and atoms relaxed, in the same magnetic order, the pressure changes by +1.14 and −0.87 GPa, which is a bulk modulus of 50.3 GPa. Each 1% of volume changes a by 0.13% and c by 0.74%.", "The integral of the spin density's size, which is 0.64 μB per atom, changes by −2.72% when squeezed and by +2.18% when stretched, so d ln m/d ln V is 1.22.", "Its elastic constants didn't settle whether the structure is mechanically stable, and these results are for it with its symmetry kept.", "The remaining notes are on the crystal's structure and ground state.", "The lowest calculated mixture of competing phases rests on the fitted energy of Ti, with which that metal's compounds are usually off by 0.1 eV for each of its atoms, and seldom by over 0.3. Alloys and other metal-rich compounds of Ti are left out in r²SCAN+U+rVV10, and one of them might lower the mixture.", "The crystal comes out as a metal with its U, which suits insulators: a U favours moments, and an order of charges or orbitals that would open a gap can be missed."]}, "run_times": {"this_property": ["r²SCAN+U+rVV10 relaxation in a fixed cell, 2 runs (4 atoms, 5,324 k-points, spin-polarised): 23 s (1 step) and 33 s (4 steps) on 16 vCPUs (AMD EPYC).", "r²SCAN+U+rVV10 relaxation in a fixed cell, 3 runs (4 atoms, 5,324 k-points, spin-polarised): from 96 s (3 steps) to 2.5 min (4 steps) on 16 vCPUs (AMD EPYC), summing to 6.3 min.", "Together these used 1.9 vCPU-hours."]}}